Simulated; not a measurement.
{"film": "amorphous In–Zn oxide (In:Zn = 1:3)", "defect": "one H in an oxygen vacancy", "method": "Plane-wave PAW DFT in VASP 6.6.1, with the potentials In_d, Ga_d_GW, Zn, O and H, at 450 eV, in a periodic amorphous cell of about 72 metal atoms, made self-consistent at the one k-point (¼, ¼, ¼). Each run begins with a rough one in PBEsol, which in a charged cell gives a BRMIX warning, as it starts from neutral atoms. Every run is a single point at a structure that r²SCAN relaxed in our DFT code, in a cell that a learned potential had quenched. A defect's structure is a minimum from a search about one site. It needn't be the lowest there, nor its charge the stable one. The cell has one defect for about 100 O, and a uniform background cancels any charge. Its O are matched to the perfect film's by the least movement, which also names any vacant site, and a distance from the defect is from the nearest of that site and its H. r²SCAN and LAK are meta-GGAs, and HSE06 is a screened hybrid. A shift is a core electron's binding energy, as XPS sees it, less its element's mean in the perfect cell. An initial-state shift has no hole, and is that of the depth of r²SCAN's 1s level, for the metals too. A shift with the hole comes from the cost in total energy of taking an electron from one atom's O 1s, In 3d, Ga 2p or Zn 2p shell and out of the cell, while the valence electrons relax, without spin, and the atoms and the other core electrons are held. That cost less the 1s level's depth is set against its mean over eight O, or two atoms of that metal, drawn at random from the perfect cell, and the difference is added to the initial-state shift. A defect's cell is aligned with the perfect one on the levels of the half of the atoms that lie furthest from the defect. The atoms described are any hydroxyl's O, the nearest metal to any H on metal and, where electrons are trapped, the nearby metal or pair of metals whose spheres gain most s electrons in r²SCAN. Beside an H, those must also match the metals that hold the electrons in our DFT code. If that leaves no O or no metal, the most changed one is added, which is that within 4 Å whose 1s level the defect moves most, up or down. In, Ga and Zn count as bonded to O within 2.65, 2.35 and 2.5 Å, and to H within 2.45, 2.2 and 2.25, and H to O within 1.3.", "film's_making": "The film is modelled by 7 cubic, periodic and stoichiometric cells of 153 atoms, with no surface and no hydrogen of their own. A learned potential cooled each from a melt, at 30 K/ps from 1,900 to 700 K, at no pressure. Most compositions were cooled more slowly, but those like this one then tend to crystallise. 3 more of this film's cells were dropped for beginning to crystallise. r²SCAN relaxed the cells to zero pressure, though a cube keeps a shear stress of about 1 GPa, and aged them: it put a vacancy (neutral, and +2) or a proton at each O, or a hydride beside each metal atom, relaxed, undid that and relaxed again, and kept any form that was over 0.04 eV lower with no O–O or metal–metal bond. A wider search can still find lower ones. A sputtered or ALD film isn't made so, and its structure may differ.", "known_errors": "An initial-state shift can have the wrong sign beside a defect: in our first 450 or so defects, r²SCAN's hole added 0.4 to 1.0 eV at a hydroxyl, and took 0.3 to 1.0 eV from a metal with trapped electrons, 0.2 ± 0.1 from a hydride's metal and 0.1 ± 0.2 from an O beside a vacancy. Beside a charged defect that was alone, with no free carriers, the shifts would be roughly 0.2 eV higher for each positive charge and lower for each negative one, which can be 100% of them, and that isn't added. The few drawn atoms leave the zero of the shifts with a hole unsure by about 0.04 eV, or 8% of a shift of 0.5 eV. In five defects' cells, a cutoff of 600 eV or four k-points moved r²SCAN's shifts by at most 0.01 eV, or 2% of their mean size. Between gases, such shifts were within about 5% of those of PySCF with all electrons, though each metal had only two or three gases. No larger cell was tried, and no second code has repeated a film.", "lab_check": "Against hydroxyls' measured O 1s shifts in eight crystalline hydroxides and oxyhydroxides, r²SCAN's were 14% (0.16 eV) off on average, mostly too small, which passes our bar of 25%. LAK's and HSE06's were 12% off. In amorphous InGaZnO₄, ZnGa₂O₄ and ZnAl₂O₄, seven separations of O 1s from a metal's line, less the same in that metal's own oxide, were 92% (0.23 eV) off in r²SCAN, which misses that bar, though the sources themselves scatter by 0.1 to 0.3 eV. The shifts of metal–metal bonds in GaSe and InSe had the right sign and were 33% too small, but are too few for a test. No shift at a vacancy or a hydride was checked.", "series": "XPS shifts: single H atoms in oxygen vacancies in amorphous In–Zn oxide (In:Zn = 1:3)", "cell": {"name": "cell 4, site 120", "atoms_with_no_defect": "In18 Zn54 O81", "side_Å": 12.36, "film's_density_g/cm³": 6.03}, "charge": "+1", "hydrogen_is": "H on metal", "metals_about_the_vacant_site_in_the_perfect_film": "In2Zn2", "atoms_within_4_Å_of_the_defect_or_described_below,_by_their_numbers_in_this_cell,_xyz_in_Å": "the vacant site: 0.27 -0.44 0.20; H 152: 0.00 0.00 0.00; Zn 71: -0.73 1.54 0.39; In 6: -0.24 -0.70 -1.78; In 0: 2.74 -0.60 -0.27; O 75: 0.35 1.94 1.87; Zn 30: 0.94 0.22 2.76; Zn 38: -0.87 -2.30 1.87; O 76: 1.87 -0.50 -2.18; O 151: 2.64 0.04 1.76; O 112: -2.40 -0.78 -1.49; O 140: -0.54 1.37 -2.57; O 94: -0.44 -2.85 -1.39; O 114: 2.38 1.79 -0.50; O 86: -2.46 1.82 -0.35; Zn 22: 0.80 2.56 -1.58; O 136: -2.47 -1.80 0.97; Zn 65: -3.15 -0.04 0.36; O 118: 2.54 -2.68 0.21; O 74: 0.07 -1.39 3.26; Zn 56: 2.35 2.05 1.36; Zn 67: 0.92 -3.78 -0.34; O 142: -0.11 -3.99 1.28; O 78: -0.18 3.74 -0.36; In 4: -2.70 1.12 -2.40; In 3: -2.50 -2.86 -0.87", "about_this_form": ["A wider search in r²SCAN has since found a lower form at this site and charge."], "atoms": [{"line": "O 1s of atom 76", "is": "the most changed O within 4 Å", "neighbours_(and_how_many_O_each_metal_has)": "In at 2.10 Å (5 O), Zn at 2.14 Å (4 O), In at 2.16 Å (5 O), In at 2.20 Å (6 O)", "from_the_defect_Å": 2.87, "in_the_perfect_film": "Zn at 2.07 Å (4 O), In at 2.14 Å (6 O), In at 2.18 Å (6 O), In at 2.18 Å (6 O)", "moved_from_there_Å": 0.06, "initial-state_shift_in_r²SCAN_eV": 0.29, "of_which_the_change_from_the_perfect_film_eV": 0.27, "shift_with_the_hole_eV": {"r²SCAN": 0.18, "LAK": 0.21, "HSE06": 0.21}}, {"line": "Zn 2p of atom 71", "is": "the nearest metal to an H on metal", "neighbours": "O at 1.88, 1.90 and 2.39 Å; H at 1.75 Å; nearest metal Zn at 2.70 Å", "from_the_defect_Å": 1.75, "in_the_perfect_film": "O at 1.88, 1.91 and 1.99 Å; nearest metal Zn at 2.81 Å", "moved_from_there_Å": 0.31, "initial-state_shift_in_r²SCAN_eV": 1.57, "of_which_the_change_from_the_perfect_film_eV": 0.37, "shift_with_the_hole_eV": {"r²SCAN": 1.03, "LAK": 1.06, "HSE06": 1.07}}], "other_atoms_within_4_Å": {"columns": "the atom (and its neighbours), its distance from the defect in Å, its initial-state shift in r²SCAN, and the change in that from the perfect film, in eV", "rows": ["In 6 (5 O and 1 H, was 6 O) 1.93 0.28 0.34", "In 0 (5 O, was 6 O) 2.53 0.23 0.36", "O 75 (InZn3) 2.72 0.30 0.13", "Zn 30 (4 O) 2.73 -0.11 0.15", "Zn 38 (4 O) 2.74 0.22 0.25", "O 151 (In2Zn2) 2.88 0.23 0.18", "O 112 (In3Zn) 2.93 -0.11 0.04", "O 140 (In3Zn) 2.96 0.69 -0.01", "O 94 (In2Zn2) 2.97 0.40 0.11", "O 114 (InZn3) 3.02 0.19 0.04", "O 86 (InZn4, was InZn3) 3.08 0.46 0.02", "Zn 22 (4 O) 3.12 0.67 0.08", "O 136 (InZn3) 3.15 -0.01 0.18", "Zn 65 (5 O) 3.17 -0.26 -0.04", "O 118 (InZn3) 3.19 0.49 0.14", "O 74 (Zn4) 3.21 -0.13 0.17", "Zn 56 (4 O) 3.41 0.14 0.05", "Zn 67 (4 O) 3.45 -0.14 -0.10", "O 142 (Zn4) 3.73 -0.28 -0.12", "O 78 (InZn4, was InZn3) 3.77 0.33 0.17", "In 4 (5 O) 3.78 0.22 0.02", "In 3 (5 O) 3.83 0.17 0.06"]}, "initial-state_shifts_in_r²SCAN_of_the_cell's_80_O": {"mean_change_from_the_perfect_film_of_the_13_within_4_Å_eV": 0.1, "greatest_eV": {"here": 0.69, "at_the_same_sites_in_the_perfect_film": 0.7}, "number_over_+0.8_eV": {"here": 0, "at_the_same_sites_in_the_perfect_film": 0}}, "rough_addition_to_the_shifts_beside_the_defect_if_it_were_alone,_with_no_background_or_free_carriers,_as_a_point_charge_in_the_film's_calculated_static_permittivity_eV": 0.2, "mean_seconds_for_one_hole_on_16_vCPUs,_with_the_last_two_starting_from_r²SCAN's_orbitals": {"the start in PBEsol": 221, "r²SCAN": 382, "LAK": 621, "HSE06": 2368}, "run_times": ["r²SCAN ground state, with core levels and field gradients, in VASP, 2 runs (153 atoms): 388 to 417 s each on 16 vCPUs (AMD EPYC).", "single points with a core hole in r²SCAN, then LAK, then HSE06, in VASP, 2 runs (153 atoms): 3,490 to 3,696 s each on 16 vCPUs (AMD EPYC).", "LAK ground state, with core levels and field gradients, in VASP (153 atoms): 619 s on 16 vCPUs (Intel Xeon).", "HSE06 ground state, with core levels and field gradients, in VASP (153 atoms): 1,525 s on 16 vCPUs (AMD EPYC)."]}